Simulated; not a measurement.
{"formula": "MoSi2", "space_group": "P6_222", "property": "a dopant's or impurity's charge states, levels and formation energy", "of": {"defect": "interstitial Na"}, "series": ["Guests between the atoms in MoSi2 (P6_222)", "Na between the atoms in different crystals"], "results": {"r²SCAN": {"method": {"name": "r²SCAN supercell at one k-point, searched from several starting structures in PBEsol, corrected for its size, and set against HSE06's band edges, with the energies of the states that are stable or nearly so from a larger supercell of 162 atoms at four k-points", "program": "VASP 6.6.1 for the supercells and the alignment of the band edges, and our DFT code for the host's permittivities, gap in HSE06 and competing phases, with our own scripts for the search, the relaxations and the size correction", "known_error": "As it's run here, against 10 measured levels of interstitials (all in Si or Ge), this method was 0.08 eV off on average, or 7% of the gap (18% at worst), where guessing mid-gap is 27% off. Any that it didn't find in the gap (2) count as at its edge. That passed our mark. For impurities of all sorts it missed our pass mark in Ge, since it lacked over a fifth of the levels and it often mistook the change from one guest to another: 29 levels were 24% of the gap off on average, and mostly too high. The tests of the method as it's run here weren't blind: the calculation, and our rules for which values count, were refined after results on those cases had been seen, though nothing was fitted to them. Formation energies were checked only for 8 interstitial 3d metals in Si, and were 0.43 eV (16%) from measured ones on average, and mostly too low.", "formation_energies": "They are VASP's, all raised by 0.01 eV, which is our DFT code's difference from it on single points at a charge of 0, each with its own elements. That is because VASP's PAW files here are lighter."}, "values": {"host_band_gap_in_HSE06_eV": 0.54, "stable_charges": [1, 0], "further_charges_may_be_stable": true, "transition_levels": [{"charges": "+1/0", "above_valence_band_eV": 0.24, "below_conduction_band_eV": 0.3}], "formation_energy_with_fermi_level_at_valence_band_top_eV": {"+1": 8.04, "0": 8.28}, "formation_energy_with_fermi_level_in_mid_gap_eV": 8.28, "growth_for_these_energies": {"favours_the_defect": "most", "chemical_potentials_from_elements_at_0_K_eV": {"Na": 0.0}, "in_equilibrium_with": ["elemental Na"]}, "unpaired_electrons": {"+1": 0, "0": 1}, "capture_of_a_carrier": {"check_of_the_relaxation_energy": {"method": "r²SCAN in VASP, on its own structures, corrected for each cell's size", "in_the_first_supercell_at_one_k_point_eV": 0.09, "in_162_atoms_with_four_k_points_eV": 0.1}, "charge_before": 1, "captures": "electron", "zero_phonon_line_eV": 0.3, "relaxation_energy_eV": 0.09, "mean_phonon_energy_meV": null, "huang_rhys_factor": null, "classical_barrier_to_nonradiative_capture_eV": null, "emission_peak_if_radiative_eV": 0.21, "emission_width_at_300_K_eV": 0.16}}, "bader_charges": {"method": "Bader's partition of r²SCAN's density in our DFT code, on VASP's structures and spins, in units of e. They are usually much smaller than formal charges.", "doubt": "For this defect, or for many in silicon, our DFT code warned of the partition, or left some electrons in basins without a nucleus. So all these charges may be far off.", "by_the_cell's_charge": {"+1": {"guest": 0.7, "nearest_neighbours": [{"element": "Mo", "count": 2, "mean_charge": 0.1, "in_the_perfect_crystal": 0.18}, {"element": "Si", "count": 4, "mean_charge": -0.26, "in_the_perfect_crystal": -0.09}]}, "0": {"guest": 0.7, "nearest_neighbours": [{"element": "Mo", "count": 2, "mean_charge": 0.08, "in_the_perfect_crystal": 0.18}, {"element": "Si", "count": 4, "mean_charge": -0.04, "in_the_perfect_crystal": -0.09}]}, "−1": {"guest": 0.71, "nearest_neighbours": [{"element": "Mo", "count": 3, "mean_charge": 0.12, "in_the_perfect_crystal": 0.18}, {"element": "Si", "count": 4, "mean_charge": 0.02, "in_the_perfect_crystal": -0.09}]}}}, "second_code": {"method": "Our DFT code repeated the stable states in r²SCAN as single points on VASP's structures and spins, with its own PAW files and its own energies of the elements. It then searched each for a lower electronic state, with the spin free and the atoms held. The structures, the band edges, any change in a larger supercell and any hydrogen-like estimate are taken from the first calculation, so those aren't checked.", "levels_above_valence_band": {"(+1/0)": {"VASP_eV": 0.24, "dft_eV": 0.24, "difference_as_percent_of_the_gap": 0.2}}, "formation_energy_from_the_elements_in_mid_gap": {"VASP_eV": 8.27, "dft_eV": 8.28, "difference_as_percent": 0.1}, "search_by_charge": {"+1": "It found no state more than 0.05 eV lower.", "0": "It found no state more than 0.05 eV lower.", "−1": "It found no state more than 0.05 eV lower."}}}, "HSE06": {"method": {"name": "HSE06 supercell at one k-point, with the atoms relaxed from where r²SCAN left them after a search in PBEsol, and corrected for its size, with r²SCAN's changes of energy in a larger supercell of 162 atoms at four k-points", "program": "Our DFT code, after the semilocal runs in VASP 6.6.1, with our own scripts for the search, the relaxations and the size correction", "known_error": "As it's run here, against 9 measured levels of interstitials (all in Si or Ge), this method was 0.13 eV off on average, or 12% of the gap (28% at worst), where guessing mid-gap is 26% off. Any that it didn't find in the gap (2) count as at its edge. That missed our pass mark, since it lacked over a fifth of the levels. It gave no value for 1 more. For impurities of all sorts it missed our pass mark in Ge, since it lacked over a fifth of the levels and it often mistook the change from one guest to another: 30 levels were 24% of the gap off on average, and mostly too high. The tests of the method as it's run here weren't blind: the calculation, and our rules for which values count, were refined after results on those cases had been seen, though nothing was fitted to them."}, "values": {"host_band_gap_eV": 0.54, "stable_charges": [1, 0], "further_charges_may_be_stable": true, "transition_levels": [{"charges": "+1/0", "above_valence_band_eV": 0.22, "below_conduction_band_eV": 0.31}]}}, "DD-RSH-CAM": {"method": {"name": "DD-RSH-CAM supercell at one k-point, with the atoms relaxed from where r²SCAN left them after a search in PBEsol, and corrected for its size, with r²SCAN's changes of energy in a larger supercell of 162 atoms at four k-points", "program": "Our DFT code, after the semilocal runs in VASP 6.6.1, with our own scripts for the search, the relaxations and the size correction", "known_error": "As it's run here, against 9 measured levels of interstitials (all in Si or Ge), this method was 0.23 eV off on average, or 20% of the gap (54% at worst), and mostly too high, where guessing mid-gap is 26% off. Any that it didn't find in the gap (2) count as at its edge. That missed our pass mark, since it lacked over a fifth of the levels. It gave no value for 1 more. For impurities of all sorts it missed our pass mark in Ge, since it lacked over a fifth of the levels and it often mistook the change from one guest to another: 30 levels were 23% of the gap off on average, and mostly too high. The tests of the method as it's run here weren't blind: the calculation, and our rules for which values count, were refined after results on those cases had been seen, though nothing was fitted to them."}, "values": {"host_band_gap_eV": 0.36, "stable_charges": [1, 0], "further_charges_may_be_stable": true, "transition_levels": [{"charges": "+1/0", "above_valence_band_eV": 0.13, "below_conduction_band_eV": 0.23}]}}}, "agreement": "The functionals r²SCAN, HSE06 and DD-RSH-CAM agree that this defect can turn positive (a donor level), and that it is stable at a charge of +1 and 0. A level counts here however deep it is, and needn't dope the crystal. Further charges may be stable in each. The one level that can be compared is (+1/0): r²SCAN, HSE06 and DD-RSH-CAM put it 44%, 41% and 36% of the way up their gaps, and differ by 8% of the gap. These results aren't independent: the hybrids start from r²SCAN's structures and spins, or from each other's, and try no other charge, and r²SCAN takes HSE06's band edges.", "formation_energy_from_the_elements_in_mid_gap": {"about": "The guest comes from its element at 0 K, and any atom that it replaces returns to its own, so no compound limits their chemical potentials. The Fermi level is in the middle of HSE06's gap, and each method has its own lowest charge there. The elements have r²SCAN's structures and magnetic orders in each method, but for weak moments and moves worth under 0.05 eV, and any change that r²SCAN found in a larger supercell is added in each. Unless it's noted otherwise, the r²SCAN and rev-vdW-DF2 values are VASP's, shifted by our DFT code's difference from it on single points in r²SCAN. The HSE06 value comes from the same code and supercells as its levels, with no dispersion forces. The rev-vdW-DF2 value comes from single points in VASP on r²SCAN's structures and spins, at each charge within 0.5 eV of the lowest in r²SCAN. HSE06's and rev-vdW-DF2's formation energies haven't been checked against measurements. The charge in mid-gap is 0 in r²SCAN, 0 in HSE06, −1 in rev-vdW-DF2.", "r²SCAN": {"program": "VASP, shifted towards our DFT code", "charge": 0, "energy_eV": 8.28}, "HSE06": {"program": "our DFT code", "charge": 0, "energy_eV": 8.66, "by_charge_with_fermi_level_at_valence_band_top_eV": {"+1": 8.44, "0": 8.66}}, "rev-vdW-DF2": {"program": "VASP, shifted towards our DFT code", "charge": -1, "energy_eV": 8.36}, "agreement": {"on_the_sign": "they agree", "spread_eV": 0.38, "spread_as_percent_of_the_mean_size": 5}}, "explaining_quantities": {"about": "These are for the first supercell, and the charges that came out stable, except those whose energy is only an estimate. Each functional relaxes from the last one's structure, and stops once it's predicted to gain under 8 meV more (16 in r²SCAN, after its first step), so distances may be a few hundredths of an Å off its own minimum, or still the last one's. One k-point can split bonds that should be equal, by as much as 6% for a soft centre in a narrow gap, and so a splitting of that size doesn't show a real distortion. A guest's move off its site may be false too. Orbitals are Kohn–Sham ones at the supercell's one k-point, which misses the band edges, and count from that functional's own valence-band top with no correction for the cell's charge, so they aren't transition levels. The nearest atoms needn't all be bonded.", "host_band_edges_on_r²SCAN's_structure_with_the_mean_potentials_aligned": {"r²SCAN": {"valence_band_top_eV": 0.0, "conduction_band_bottom_eV": 0.16}, "HSE06": {"valence_band_top_eV": -0.21, "conduction_band_bottom_eV": 0.32}}, "host_static_permittivity_in_r²SCAN_principal_values": [47.0, 55.0, 55.0], "r²SCAN": {"moments_and_shares": "within VASP's atomic spheres", "by_charge": {"+1": {"no_atom_moved_in_this_functional": true, "nearest_atoms_Å": {"Si": [2.25, 2.53, 2.54, 2.56, 2.77], "Mo": [2.46, 2.48, 2.8]}, "largest_move_of_a_host_atom_Å": 1.8, "the_cell's_moment_μB": 0, "highest_filled_orbital": {"eV": -0.35, "percent_on_the_guest": 0}, "lowest_empty_orbital": {"eV": 0.2, "percent_on_the_guest": 0}}, "0": {"no_atom_moved_in_this_functional": true, "nearest_atoms_Å": {"Si": [2.27, 2.54, 2.54, 2.58], "Mo": [2.49, 2.51, 2.78]}, "largest_move_of_a_host_atom_Å": 1.9, "the_cell's_moment_μB": 1, "moment_on_the_guest_μB": 0.0, "highest_filled_orbital": {"eV": 0.01, "percent_on_the_guest": 0}, "lowest_empty_orbital": {"eV": 0.18, "percent_on_the_guest": 0}}, "-1": {"is_settled": false, "nearest_atoms_Å": {"Si": [2.31, 2.55, 2.56, 2.61], "Mo": [2.52, 2.56, 2.77, 2.85]}, "largest_move_of_a_host_atom_Å": 2.01, "the_cell's_moment_μB": 0, "highest_filled_orbital": {"eV": 0.0, "percent_on_the_guest": 0}, "lowest_empty_orbital": {"eV": 0.42, "percent_on_the_guest": 0}}}}, "HSE06": {"moments_and_shares": "Hirshfeld's and Voronoi's, in our DFT code", "by_charge": {"+1": {"nearest_atoms_Å": {"Si": [2.23, 2.53, 2.54, 2.56], "Mo": [2.47, 2.49]}, "largest_move_of_a_host_atom_Å": 1.79, "the_cell's_moment_μB": 0, "highest_filled_orbital": {"eV": -0.39, "percent_on_the_guest": 0}, "lowest_empty_orbital": {"eV": 0.55, "percent_on_the_guest": 1}}, "0": {"nearest_atoms_Å": {"Si": [2.26, 2.54, 2.55, 2.58], "Mo": [2.49, 2.52, 2.78]}, "largest_move_of_a_host_atom_Å": 1.89, "the_cell's_moment_μB": 1, "moment_on_the_guest_μB": 0.0, "highest_filled_orbital": {"eV": 0.04, "percent_on_the_guest": 1}, "lowest_empty_orbital": {"eV": 0.51, "percent_on_the_guest": 1}}, "-1": {"is_settled": false, "nearest_atoms_Å": {"Si": [2.3, 2.54, 2.55, 2.6], "Mo": [2.53, 2.57, 2.78, 2.86]}, "largest_move_of_a_host_atom_Å": 2.01, "the_cell's_moment_μB": 0, "highest_filled_orbital": {"eV": 0.0, "percent_on_the_guest": 1}, "lowest_empty_orbital": {"eV": 0.75, "percent_on_the_guest": 0}}}}, "DD-RSH-CAM": {"moments_and_shares": "Hirshfeld's and Voronoi's, in our DFT code", "by_charge": {"+1": {"nearest_atoms_Å": {"Si": [2.23, 2.53, 2.54, 2.56, 2.79], "Mo": [2.47, 2.49]}, "largest_move_of_a_host_atom_Å": 1.79, "the_cell's_moment_μB": 0, "highest_filled_orbital": {"eV": -0.38, "percent_on_the_guest": 0}, "lowest_empty_orbital": {"eV": 0.38, "percent_on_the_guest": 1}}, "0": {"nearest_atoms_Å": {"Si": [2.26, 2.54, 2.54, 2.58], "Mo": [2.49, 2.52, 2.78]}, "largest_move_of_a_host_atom_Å": 1.89, "the_cell's_moment_μB": 1, "moment_on_the_guest_μB": 0.0, "highest_filled_orbital": {"eV": 0.03, "percent_on_the_guest": 1}, "lowest_empty_orbital": {"eV": 0.34, "percent_on_the_guest": 1}}, "-1": {"is_settled": false, "nearest_atoms_Å": {"Si": [2.3, 2.54, 2.55, 2.6], "Mo": [2.53, 2.57, 2.78, 2.86]}, "largest_move_of_a_host_atom_Å": 2.0, "the_cell's_moment_μB": 0, "highest_filled_orbital": {"eV": -0.01, "percent_on_the_guest": 1}, "lowest_empty_orbital": {"eV": 0.57, "percent_on_the_guest": 0}}}}}, "structure": {"host": {"relaxed_in": "r²SCAN", "relaxed_by": "our DFT code", "cell": {"a": 4.584, "c": 6.577}, "sites": [["Mo", "3c", 0.5, 0, 0], ["Si", "6i", 0.1639, 0.3278, 0]], "starting_structure": "a calculated one from the Materials Project"}, "defect_in_r²SCAN": {"supercell_vectors_Å": [[0.0, -7.94, -6.577], [0.0, -7.94, 6.577], [-9.168, 0.0, -6.577]], "the_16_nearest_atoms_from_the_guest_by_charge_Å": {"+1": [["Si", -0.09, 1.79, 1.37], ["Mo", 1.23, -0.35, -2.1], ["Mo", 0.01, -2.47, 0.28], ["Si", -1.16, 1.06, -1.98], ["Si", -2.31, -1.02, 0.27], ["Si", 2.33, -1.03, 0.23], ["Si", -1.13, -1.63, -1.94], ["Mo", -1.21, -0.28, 2.51], ["Mo", -2.35, 1.71, 0.26], ["Mo", 2.34, 1.73, 0.27], ["Si", 1.13, -1.63, 2.4], ["Si", 1.44, 0.97, 2.67], ["Si", 1.16, 2.22, -2.02], ["Si", 0.25, 3.31, -0.12], ["Si", 1.2, -2.95, -1.94], ["Si", -1.61, 2.28, 2.8]], "0": [["Si", -1.67, 0.77, 1.33], ["Mo", 0.95, 0.82, -2.14], ["Mo", 2.15, -1.28, 0.2], ["Si", -1.46, -0.52, -2.01], ["Si", 2.08, 1.46, 0.16], ["Si", -0.24, -2.56, 0.22], ["Mo", -0.28, -1.24, 2.47], ["Si", 0.88, -1.84, -1.98], ["Mo", -0.28, 2.86, 0.21], ["Mo", -2.63, -1.28, 0.2], ["Si", -0.08, 1.62, 2.57], ["Si", 2.03, 0.11, 2.36], ["Si", -1.29, 2.08, -2.07], ["Si", -2.68, 1.87, -0.19], ["Si", 3.16, -0.51, -1.99], ["Si", -2.73, -0.36, 2.8]], "-1, not settled": [["Si", -1.72, -0.71, -1.36], ["Mo", 0.99, -0.77, 2.19], ["Si", -1.39, 0.58, 2.06], ["Si", 2.13, -1.42, -0.11], ["Mo", 2.19, 1.31, -0.16], ["Si", -0.2, 2.6, -0.17], ["Mo", -0.2, 1.3, -2.44], ["Mo", -0.21, -2.84, -0.18], ["Si", -0.02, -1.54, -2.46], ["Si", 0.9, 1.88, 2.02], ["Mo", -2.61, 1.36, -0.16], ["Si", 2.07, -0.06, -2.32], ["Si", -2.59, -1.79, 0.24], ["Si", -1.24, -2.04, 2.12], ["Si", 3.22, 0.56, 2.03], ["Si", -2.67, 0.54, -2.79]]}}}, "notes": {"on all the methods": ["Charges from +1 to −1 were calculated, in a supercell of 72 atoms whose images lie 10.3 Å apart. There, at one mean-value k-point, away from Γ, VASP relaxed 50 defect structures with PBEsol, and then, with r²SCAN, the best at each charge that the defect held. A relaxation stops, often at its first step in the second functional, once it is predicted to gain under 4 meV more in the first or 8 meV in the second (16 after its first step), and that gain is counted. One that runs out of steps may have up to 50 meV left. The size correction (after Kumagai and Oba) uses a static permittivity of 47 to 55 by axis. That permittivity may not be converged. Of the structures in PBEsol, 36 began from random places, at charges of +1, 0 and −1, and six of these came to no usable end. Where PBEsol left other forms near the best there, the lowest few were relaxed in r²SCAN too. That stage, with its finds carried to nearby charges, lowered the first supercell's own state by 0.07 eV at +1 and 0.05 eV at −1.", "At a charge of −1 at least one starting structure didn't settle, or moved atoms too far out for this cell, and is left out. At a charge of −1 the defect has more electrons than its kind usually holds. The extra electrons may be trapped on the host's atoms beside it, and no run shows whether they would be lower if trapped far away.", "Only its likeliest places and some random ones were calculated, so a lower one may have been missed.", "A guest that takes a host atom's site, and leaves that atom between the others, can count as this defect too, but the search often misses such forms. The values aren't compared with those of the two as separate defects, which may cost less.", "At a charge of +1, 0 and −1 it has in effect taken one Si's site in the first supercell, so the atom without a site is the host's.", "Only the nearest neighbours are listed, so longer bonds may be left out.", "Every value leaves out spin–orbit coupling, which in r²SCAN hardly changes the host's gap.", "The host was relaxed with its symmetry kept. On a coarser k-mesh that both codes took, VASP's gap with the supercell's PAW files differs from our DFT code's in HSE06 by +0.002 eV (+0.4%), and in DD-RSH-CAM by −0.005 eV (−1.4%).", "DD-RSH-CAM's share of exact exchange comes from the electronic permittivity in r²SCAN, and wasn't made self-consistent. Fitted to the screening in the random-phase approximation on r²SCAN's bands, its inverse range is 1.50 Å⁻¹.", "The search can still miss a lower structure. In 91 settled defects of a random sample, twelve further random starting structures at each charge that they held lowered the least energy at some Fermi level by over 0.1 eV in 11, in r²SCAN's first supercell. The median of those falls was 0.4 eV (17% of the gap), and the largest 1.9 eV. Counting unstable charges too, 27 of 424 states fell by over 0.1 eV. This record's values include no such further random structures.", "At a charge of +1 and −1, the stage with random starts replaced the search's earlier state, for a gain of under 0.5 eV. That earlier state didn't go on to any larger supercell or hybrid, where it could be the lower. ", "To scale any error here, 0.1 eV is 19% of this crystal's gap in HSE06. The tests and other runs of ours that the methods' notes cite mostly used earlier builds of the programs."], "on r²SCAN": ["Aligned by the mean electrostatic potential, HSE06's valence-band top lies 0.21 eV below r²SCAN's, and its conduction-band bottom 0.16 eV above r²SCAN's, whose gap is 0.16 eV with the supercell's settings. Unless it is said below, a deep level stays put while those edges move, so its depth changes by that edge's shift.", "With r²SCAN, VASP also relaxed the states that are stable or nearly so in a larger supercell, of 162 atoms whose images lie 13.2 Å apart, and corrected them likewise. That changed their energies by +0.01 eV at +1, −0.11 eV at 0 and −0.09 eV at −1. In that cell they and the perfect crystal were last relaxed with four k-points in place of one, which by itself changed their energies by up to 0.03 eV. The results include those changes, while the structures and the relaxation that follows a capture are the first cell's. Any other charge takes the change of the nearest one that was repeated. Counting from the valence-band top, the first cell alone gave (+1/−1) at 0.33 eV. Not all of that is settled. A still larger cell might move (+1/0) by up to as much again, either way.", "At a charge of +1, it has 4 Si at 2.25 to 2.56 Å and 2 Mo at 2.47 Å, and one Si atom has moved 1.8 Å away from it. At a charge of 0, with one unpaired electron and 42% of the atoms' spin on four Mo, it has 4 Si at 2.27 to 2.58 Å and 2 Mo at 2.50 Å, and one Si atom has moved 1.9 Å away from it. At a charge of −1, it has 4 Si at 2.31 to 2.61 Å and 3 Mo at 2.52 to 2.77 Å, and one Si atom has moved 2.0 Å away from it.", "At a charge of +1 the defect can capture an electron from the conduction-band bottom, which frees 0.30 eV. The atoms then move, by 1.2 amu^½ Å in mass-weighted distance, and give 0.09 eV to phonons, so the emission peaks at 0.21 eV. Of that relaxation, 0.03 eV is the correction for the cell's size, mostly for the ions' polarisation beyond it. The motion and its forces are only those within the cell. They relax too little within the cell for the phonons' energy to be told from noise, but by a classical estimate the band is 0.16 eV wide at half its height at 300 K. As it came, that energy is 37 meV, for a Huang–Rhys factor of 2.5, which is only for information. The two states' parabolas cross 0.11 eV up, which is the classical barrier to capture without light. Any error in HSE06's gap passes into these energies. The two charges' structures weren't found in matching places and orientations, and copies that are alike in the crystal can differ in energy in this supercell at its one k-point. So the final state was relaxed again from its copy nearest the initial structure, and ended 0.05 eV lower. The forces lead towards that copy, so the relaxation and distance above are to it. With so little relaxation the barrier can't be told from noise either. In our tests of an earlier version of this method in GaN, emission peaks were 0.15 to 0.9 eV too low, or 4 to 26% of its gap.", "A charge more negative than 0 would be unusual for this defect, and isn't counted. Whether a charge more negative than 0 is stable isn't known, since that turns on an energy that this method can't give.", "These numbers aren't settled, and are only for information. With the Fermi level at the valence-band top, the formation energy came out at 8.60 eV at a charge of −1. Counted from the valence-band top, the runs put the level (0/−1) at 0.32 eV.", "The chemical potentials rest on energies at 0 K in r²SCAN, by our DFT code, of the elements, the host and any competing phases, each relaxed within its symmetry and searched for lower magnetic states in small cells. Those phases were picked from lists of known and predicted crystals by earlier calculations and learned potentials' estimates, so one may have been missed. Unmeasured cells that seem to be only the host with a little of the guest weren't counted."], "on HSE06": ["Our DFT code then relaxed the perfect cell and three of the defect's structures in HSE06, on the same lattice. The perfect cell's atoms hardly moved. The valence-band top and the gap of 0.54 eV are HSE06's by our DFT code for the crystal's own cell, whose atoms were relaxed likewise, but on a k-mesh and with its symmetry kept. That hardly changed the gap.", "The study in r²SCAN has these doubts. A charge more negative than 0 would be unusual for this defect, and isn't counted. Whether a charge more negative than 0 is stable isn't known, since that turns on an energy that this method can't give. The hybrid started only from its structures, so a level beside a charge of −1 isn't settled here either.", "At each structure's end our DFT code searched for a lower electronic state, with the net spin free. The atoms were held in that search, so it can miss a state that is lower only once they have moved. For the states that count it found none more than 0.03 eV lower.", "With r²SCAN, VASP also relaxed the states that are stable or nearly so in a larger supercell, of 162 atoms whose images lie 13.2 Å apart, and corrected them likewise. That changed their energies by +0.01 eV at +1, −0.11 eV at 0 and −0.09 eV at −1. In that cell they and the perfect crystal were last relaxed with four k-points in place of one, which by itself changed their energies by up to 0.03 eV. HSE06 wasn't run in that cell, and its energies at those charges are given the same changes. A still larger cell might move a level by up to as much again, either way. Any other charge takes the change of the nearest one that was repeated.", "As the Fermi level rises through the gap, the defect's charge seems to go from +1 to 0, then −1. (+1/0) lies 0.22 eV above the valence-band top and 0.31 eV below the conduction-band bottom. (0/−1) isn't settled, and came out 0.28 eV above the valence-band top and 0.26 eV below the conduction-band bottom.", "Counting from the valence-band top, the study from r²SCAN's energies, in the same gap, has (+1/0) at 0.24 eV; (0/−1) at 0.32 eV. Not all of that study's levels are settled.", "At a charge of +1, it has 4 Si at 2.23 to 2.56 Å and 2 Mo at 2.48 Å, and one Si atom has moved 1.8 Å away from it. At a charge of 0, with one unpaired electron and 41% of the atoms' spin on four Mo and one Si, it has 4 Si at 2.26 to 2.58 Å and 2 Mo at 2.49 to 2.52 Å, and one Si atom has moved 1.9 Å away from it. At a charge of −1, it has 4 Si at 2.30 to 2.60 Å and 3 Mo at 2.53 to 2.78 Å, and one Si atom has moved 2.0 Å away from it.", "The defect's own relaxation in HSE06 gained 0.01 eV at +1, 0.01 eV at 0 and 0.01 eV at −1.", "The following capture's numbers are only for information, and aren't settled, since one of its two states isn't counted as stable. At a charge of −1 the defect can capture a hole from the valence-band top, which frees 0.28 eV. The atoms then move, by 1.6 amu^½ Å in mass-weighted distance, and give 0.09 eV to phonons, so the emission peaks at 0.19 eV. Of that relaxation, 0.03 eV is the correction for the cell's size, mostly for the ions' polarisation beyond it. The motion and its forces are only those within the cell. They relax too little within the cell for the phonons' energy to be told from noise, but by a classical estimate the band is 0.16 eV wide at half its height at 300 K. As it came, that energy is 46 meV, for a Huang–Rhys factor of 2.0, which is only for information. The two states' parabolas cross 0.09 eV up, which is the classical barrier to capture without light. Any error in HSE06's gap passes into these energies."], "on DD-RSH-CAM": ["Our DFT code then relaxed the perfect cell and three of the defect's structures in DD-RSH-CAM, on the same lattice. The perfect cell's atoms hardly moved. The valence-band top and the gap of 0.36 eV are DD-RSH-CAM's by our DFT code for the crystal's own cell, whose atoms were relaxed likewise, but on a k-mesh and with its symmetry kept. That hardly changed the gap. DD-RSH-CAM's share of exact exchange falls from 100% at short range to 4% at long range, which is the inverse of the crystal's electronic permittivity, and is half way between at 0.3 Å. Where a band edge is made of d levels whose shell isn't full, DD-RSH-CAM's gap can be far too wide: by 1 to 3 eV in the monoxides from MnO to NiO (Liu et al., 2020, J. Phys.: Condens. Matter 32, 015502). In our tests it is 0.7 eV too wide in TiO₂, whose shell is empty, and in LiCoO₂, whose cobalt has no moment, it is 6.5 eV where HSE06 gives 4.2.", "The study in r²SCAN has these doubts. A charge more negative than 0 would be unusual for this defect, and isn't counted. Whether a charge more negative than 0 is stable isn't known, since that turns on an energy that this method can't give. The hybrid started only from its structures, so a level beside a charge of −1 isn't settled here either.", "At each structure's end our DFT code searched for a lower electronic state, with the net spin free. The atoms were held in that search, so it can miss a state that is lower only once they have moved. For the states that count it found none more than 0.03 eV lower.", "With r²SCAN, VASP also relaxed the states that are stable or nearly so in a larger supercell, of 162 atoms whose images lie 13.2 Å apart, and corrected them likewise. That changed their energies by +0.01 eV at +1, −0.11 eV at 0 and −0.09 eV at −1. In that cell they and the perfect crystal were last relaxed with four k-points in place of one, which by itself changed their energies by up to 0.03 eV. DD-RSH-CAM wasn't run in that cell, and its energies at those charges are given the same changes. A still larger cell might move a level by up to as much again, either way. Any other charge takes the change of the nearest one that was repeated.", "As the Fermi level rises through the gap, the defect's charge seems to go from +1 to 0, then −1. (+1/0) lies 0.13 eV above the valence-band top and 0.23 eV below the conduction-band bottom. (0/−1) isn't settled, and came out 0.18 eV above the valence-band top and 0.18 eV below the conduction-band bottom.", "Counting from the valence-band top, the study from r²SCAN's energies, in HSE06's gap of 0.5 eV, has (+1/0) at 0.24 eV; (0/−1) at 0.32 eV. That puts (+1/0) 0.30 eV and (0/−1) 0.22 eV below HSE06's conduction-band bottom. Not all of that study's levels are settled.", "At a charge of +1, it has 4 Si at 2.23 to 2.56 Å and 2 Mo at 2.47 to 2.49 Å, and one Si atom has moved 1.8 Å away from it. At a charge of 0, with one unpaired electron and 41% of the atoms' spin on four Mo and one Si, it has 4 Si at 2.26 to 2.58 Å and 2 Mo at 2.49 to 2.52 Å, and one Si atom has moved 1.9 Å away from it. At a charge of −1, it has 4 Si at 2.30 to 2.60 Å and 3 Mo at 2.53 to 2.78 Å, and one Si atom has moved 2.0 Å away from it.", "The defect's own relaxation in DD-RSH-CAM gained 0.01 eV at +1, 0.01 eV at 0 and 0.01 eV at −1.", "The following capture's numbers are only for information, and aren't settled, since one of its two states isn't counted as stable. At a charge of −1 the defect can capture a hole from the valence-band top, which frees 0.18 eV. The atoms then move, by 1.5 amu^½ Å in mass-weighted distance, and give 0.07 eV to phonons, so the emission peaks at 0.11 eV. Of that relaxation, 0.03 eV is the correction for the cell's size, mostly for the ions' polarisation beyond it. The motion and its forces are only those within the cell. They relax too little within the cell for the phonons' energy to be told from noise, but by a classical estimate the band is 0.15 eV wide at half its height at 300 K. As it came, that energy is 49 meV, for a Huang–Rhys factor of 1.5, which is only for information. The two states' parabolas cross 0.04 eV up, which is the classical barrier to capture without light. Any error in DD-RSH-CAM's gap passes into these energies."]}, "run_times": ["HSE06 single point, with a search for lower states, in our DFT code, 2 runs (72 to 73 atoms): 265 to 757 s each on 8 vCPUs (AMD EPYC, Intel Xeon).", "HSE06 relaxation, with a search for lower states, in our DFT code, 5 runs (72 to 73 atoms): 82 to 1,458 s each on 8 vCPUs (AMD EPYC, Intel Xeon).", "HSE06 band edges of the host in our DFT code, 2 runs (9 atoms): 5 to 23 s each on 16 vCPUs (AMD EPYC, Intel Xeon).", "HSE06 relaxation of the host's own cell in our DFT code (9 atoms): 14 s on 8 vCPUs (AMD EPYC).", "DD-RSH-CAM single point, with a search for lower states, in our DFT code, 2 runs (72 to 73 atoms): 334 to 469 s each on 8 vCPUs (Intel Xeon).", "DD-RSH-CAM relaxation, with a search for lower states, in our DFT code, 5 runs (72 to 73 atoms): 212 to 1,282 s each on 8 vCPUs (Intel Xeon).", "DD-RSH-CAM band edges of the host in our DFT code (9 atoms): 10 s on 16 vCPUs (AMD EPYC).", "DD-RSH-CAM relaxation of the host's own cell in our DFT code (9 atoms): 30 s on 8 vCPUs (Intel Xeon).", "DD-RSH-CAM band edges of the host in our DFT code (9 atoms): 13 s on 8 vCPUs (AMD EPYC).", "HSE06 single point of a reference in our DFT code (1 atoms): 14 s on 8 vCPUs (AMD EPYC).", "r²SCAN single point, with a search for lower states, in our DFT code, 4 runs (72 to 73 atoms): 63 to 294 s each on 8 vCPUs (Intel Xeon).", "r²SCAN single point of a reference in our DFT code (1 atoms): 3 s on 8 vCPUs (AMD EPYC)."]}